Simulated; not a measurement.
{"property": "hyperfine couplings of a paramagnetic defect, as ESR and ENDOR would see them", "host": "wurtzite GaN", "formula": "GaN", "defect": "Ca on a site of Ga", "symbol": "Ca_Ga", "charge": 1, "spin_S": "1", "method": "Every coupling is calculated by DFT, and not measured, in the plane-wave PAW program VASP 6.6.1 (a patched build), with the tensors as in Szász, Hornos, Marsman and Gali (Phys. Rev. B 88, 075202). Each is under its method's name: the screened hybrid HSE06; DD-PBE0, an unscreened hybrid with a share of 1/ε∞ = 0.184 of exact exchange (with ε∞ from r²SCAN in our DFT code); the meta-GGA r²SCAN; or the GGA PBEsol. With less exact exchange a trapped carrier tends to spread further. The cell has 156 sites, on r²SCAN's lattice from our DFT code, with the Γ point alone, a cutoff of 405 eV and the PAW files Ca_sv_GW, Ga_d_GW and N. The starting structure and the spin came from an earlier search over sites, shapes and spins, in r²SCAN and HSE06 in our DFT code. HSE06 relaxed it at that spin, aiming at forces under 0.05 eV/Å. Each method was then made self-consistent at that one structure and spin, from HSE06's orbitals. To show the one k-point's error, which is probably smaller in the hybrids, PBEsol was also run on a 2×2×2 Monkhorst–Pack mesh. The contact term includes VASP's perturbative term for the core's polarisation at N, which VASP finds with a GGA's potential in every method. It leaves out the frozen core's polarisation at Ca and Ga. No zero-field splitting is given, since this method can't give one for spins on heavier atoms or on separate anions. The calculation is scalar-relativistic, with no spin–orbit coupling, and so has no g shift and no orbital term. It has no vibrations either. Nuclear spins, moments and abundances are from EasySpin's table, after Stone (IAEA INDC(NDS)-0658 and 0650).", "lab_check": "For nuclei other than transition-metal guests' own, the method passed its check against 73 measured couplings of 45 centres: HSE06's median error in a coupling's size was 7%, with 65 within 30%. DD-PBE0's was 7%, r²SCAN's 10% and PBEsol's 19%. HSE06's median error in 16 measured quadrupole couplings' sizes was 8%, and 58 of 71 centres had the point group of their source's model. Signs weren't checked, and many of the measured values were read from abstracts or from others' tables. Another 8 measured centres have no finished calculation.", "known_error": "In tests in HSE06 on a few centres, the largest coupling of the atom with the most spin changed by up to 7% in a cell twice as large (5 centres, in SiC, AlN, Si₃N₄ and HfO₂), by up to 3% with a higher cutoff and finer grids (9 centres), and by under 1% when relaxed further (10). In the first two of those tests, weaker couplings changed by up to 11% and 6%. All of those were at the Γ point. For five more centres in smaller cells of InGaZnO₄, In₂O₃ and ZnO, three of them at a mean-value point, the higher cutoff and finer grids changed none by over 4%. In narrower gaps the spin reaches further, and the errors are larger: for Se⁺ in Si, in PBEsol, 512 sites on a mesh changed the nearest Si's coupling by about 20%, and a weaker one by over a factor of two. Each PAW file was tested on a few small radicals or free ions, against all-electron X2C in PySCF in the same functional, with the coupling's operator by our own code. Each isotope below has VASP's error in a for the worst test with s-like spin, and for the worst with pure p or d spin, whose a comes from polarisation alone, where there was such a test. Those errors are percentages of the all-electron HSE06 value, and a positive one lies on the side away from zero. With p or d spin, much of r²SCAN's and PBEsol's difference from HSE06 in a is this error in the core's treatment, so b and the atoms' spins compare the functionals more fairly. The field gradients weren't tested in that way. Quadrupole couplings of B, Zn, Ga, Ge and In may be somewhat off. Searching 61 defects again, with three times the random moves, found a lower state at 7 of their 183 stable charges (4%).", "definitions": "Couplings are for H = S·A·I, with the state's whole spin S, and include the sign of the isotope's magnetic moment. The isotropic part a is the contact term. The axial part b is half of the dipolar principal value of largest size, so an axial tensor has a + 2b along its axis and a − b across it. At g = 2, 28.0 MHz splits a line by 1 mT. Vzz is the electric field gradient's principal value of largest size, and η is |Vxx − Vyy|/|Vzz|. In the methods other than HSE06, b and Vzz are from the principal values whose axes lie nearest to HSE06's. An atom's spin is the net spin, in electrons, of all the space that is nearer to it than to any other atom, so a vacancy's is shared among its neighbours. The parts by angular momentum are those within its PAW sphere, which misses much of a diffuse orbital and can take in some of a neighbour's. Places are in Å from the defect's middle. They and the axes are in the Cartesian frame of the primitive cell below. A small v is a vacancy.", "structure_in_HSE06": {"in_words": "One Ca lies on a 4-fold site of Ga, with 4 N at 2.19 to 2.26 Å.", "atoms_as_element_x_y_z_spin": ["Ca 0.00 0.00 0.00 0.09", "N 1.83 -1.06 -0.55 0.03", "N 0.05 -0.03 2.23 0.01", "N 0.06 2.18 -0.61 0.75", "N -1.86 -1.14 -0.61 0.75"]}, "spin_on_all_atoms_by_element": {"HSE06": {"Ca": 0.09, "Ga": -0.05, "N": 1.96}, "DD-PBE0": {"Ca": 0.08, "Ga": -0.04, "N": 1.96}, "r²SCAN": {"Ca": 0.07, "Ga": -0.06, "N": 1.99}, "PBEsol": {"Ca": 0.06, "Ga": 0.0, "N": 1.94}, "PBEsol on the mesh": {"Ca": 0.06, "Ga": 0.01, "N": 1.93}}, "isotopes": {"⁴³Ca": {"I": "7/2", "γ/2π_MHz/T": -2.869, "Q_barn": -0.0408, "natural_abundance_percent": 0.135, "tests_on_radicals": {"with s-like spin": {"all_electron_a_in_HSE06_MHz": -299, "VASP's_error_percent": {"HSE06": 2, "r²SCAN": 3, "PBEsol": 3}}, "VASP's_error_in_b_in_HSE06_percent": -3}}, "⁶⁹Ga": {"I": "3/2", "γ/2π_MHz/T": 10.248, "Q_barn": 0.171, "natural_abundance_percent": 60.108, "tests_on_radicals": {"with s-like spin": {"all_electron_a_in_HSE06_MHz": 1783, "VASP's_error_percent": {"HSE06": -1, "r²SCAN": -3, "PBEsol": 0}}, "with pure p spin": {"all_electron_a_in_HSE06_MHz": -310, "VASP's_error_percent": {"HSE06": 22, "r²SCAN": 31, "PBEsol": 5}}, "VASP's_error_in_b_in_HSE06_percent": -2}}, "¹⁴N": {"I": "1", "γ/2π_MHz/T": 3.078, "Q_barn": 0.02044, "natural_abundance_percent": 99.632, "tests_on_radicals": {"with s-like spin": {"all_electron_a_in_HSE06_MHz": 127, "VASP's_error_percent": {"HSE06": 2, "r²SCAN": 13, "PBEsol": 5}}, "with pure p spin": {"all_electron_a_in_HSE06_MHz": 26.2, "VASP's_error_percent": {"HSE06": 6, "r²SCAN": 67, "PBEsol": 22}}, "VASP's_error_in_b_in_HSE06_percent": 3}}}, "about_the_shells": "No symmetry was imposed on the runs. The approximate point group has those of the crystal's operations that keep the nearby atoms within 0.07 Å (0.2 Å in a flexible network, if its bonds match), and the main spins and their couplings within 15%, in HSE06 or on a mesh if one was run. Spins and tensors are averaged over it, since the supercell and its k-point often have less symmetry than the defect. Where they split like nuclei by more than that, the group found is too low. A shell is the nuclei of one element that lie about as far from the defect's middle and whose principal values match within about 5% of the largest, by symmetry or by chance. Its values are their mean, and its place, neighbours and axis are those of one of them. Only the defect's own atoms, those with the most spin and the most strongly coupled are given, and none that lies nearly as close to the defect's image in the next cell. The values are for one frozen structure, whose spin can be gathered on fewer atoms than ESR finds. A real centre that hops or tunnels between like distortions shows their average, and one on another of the host's sites may differ.", "approximate_point_group": "Cs", "shells": [{"nucleus": "⁴³Ca", "count": 1, "role": "the defect's own", "place_Å": "0.00 0.00 0.00", "from_the_nearest_atom_with_the_most_spin_Å": 2.26, "neighbours": "4 N at 2.19 to 2.26 Å", "spin_on_each_atom": {"HSE06": 0.086, "DD-PBE0": 0.082, "r²SCAN": 0.069, "PBEsol": 0.056, "PBEsol on the mesh": 0.062}, "spin_in_its_sphere_in_HSE06": {"s": 0.011, "p": 0.02, "d": 0.059}, "isotropic_a_MHz": {"HSE06": -16.0, "DD-PBE0": -8.07, "r²SCAN": -1.01, "PBEsol": 4.2, "PBEsol on the mesh": 4.83}, "axial_b_MHz": {"HSE06": 3.0, "DD-PBE0": 2.93, "r²SCAN": 2.52, "PBEsol": 1.88, "PBEsol on the mesh": 2.22}, "principal_values_in_HSE06_MHz": [-21.6, -16.5, -10.0], "quadrupole_coupling_eQVzz/h_MHz": {"HSE06": -3.42, "DD-PBE0": -3.07, "r²SCAN": -2.51, "PBEsol": -1.95, "PBEsol on the mesh": -2.02}, "η_in_HSE06": 0.96}, {"nucleus": "⁶⁹Ga", "count": 4, "place_Å": "1.75 2.79 0.18", "from_the_nearest_atom_with_the_most_spin_Å": 1.96, "neighbours": "4 N at 1.92 to 1.96 Å", "spin_on_each_atom": {"HSE06": -0.008, "DD-PBE0": -0.007, "r²SCAN": -0.007, "PBEsol": -0.001, "PBEsol on the mesh": -0.001}, "spin_in_its_sphere_in_HSE06": {"s": -0.006, "p": -0.011, "d": 0.009}, "isotropic_a_MHz": {"HSE06": -50.7, "DD-PBE0": -48.0, "r²SCAN": -45.0, "PBEsol": -28.7, "PBEsol on the mesh": -29.5}, "axial_b_MHz": {"HSE06": 0.97, "DD-PBE0": 1.21, "r²SCAN": 1.24, "PBEsol": 1.11, "PBEsol on the mesh": 1.24}, "principal_values_in_HSE06_MHz": [-52.2, -51.1, -48.7], "axis_of_b_in_HSE06": "0.39 0.91 -0.15", "quadrupole_coupling_eQVzz/h_MHz": {"HSE06": 21.8, "DD-PBE0": 20.4, "r²SCAN": 16.6, "PBEsol": 13.0, "PBEsol on the mesh": 13.7}, "η_in_HSE06": 0.3}, {"nucleus": "¹⁴N", "count": 2, "role": "the one with the most spin in HSE06", "place_Å": "-1.86 -1.14 -0.61", "neighbours": "3 Ga at 1.96 to 1.98 Å and 1 Ca at 2.26 Å", "spin_on_each_atom": {"HSE06": 0.746, "DD-PBE0": 0.686, "r²SCAN": 0.554, "PBEsol": 0.373, "PBEsol on the mesh": 0.414}, "spin_in_its_sphere_in_HSE06": {"s": 0.019, "p": 0.492}, "isotropic_a_MHz": {"HSE06": 13.4, "DD-PBE0": 11.6, "r²SCAN": 18.0, "PBEsol": 5.55, "PBEsol on the mesh": 6.17}, "core's_part_of_a_in_HSE06_MHz": -17.9, "axial_b_MHz": {"HSE06": 17.6, "DD-PBE0": 16.3, "r²SCAN": 13.3, "PBEsol": 8.46, "PBEsol on the mesh": 9.47}, "principal_values_in_HSE06_MHz": [48.5, -4.21, -4.19], "axis_of_b_in_HSE06": "0.82 0.48 0.31", "quadrupole_coupling_eQVzz/h_MHz": {"HSE06": 3.94, "DD-PBE0": 3.41, "r²SCAN": 2.03, "PBEsol": 0.34, "PBEsol on the mesh": 0.68}, "η_in_HSE06": 0.02}, {"nucleus": "⁶⁹Ga", "count": 2, "place_Å": "-1.58 -0.99 -2.57", "from_the_nearest_atom_with_the_most_spin_Å": 1.98, "neighbours": "4 N at 1.91 to 1.98 Å", "spin_on_each_atom": {"HSE06": -0.005, "DD-PBE0": -0.005, "r²SCAN": -0.006, "PBEsol": 0.0, "PBEsol on the mesh": 0.0}, "spin_in_its_sphere_in_HSE06": {"s": -0.005, "p": -0.011, "d": 0.009}, "isotropic_a_MHz": {"HSE06": -42.9, "DD-PBE0": -41.8, "r²SCAN": -43.3, "PBEsol": -28.4, "PBEsol on the mesh": -29.4}, "axial_b_MHz": {"HSE06": 0.93, "DD-PBE0": 0.9, "r²SCAN": 0.73, "PBEsol": 0.78, "PBEsol on the mesh": 0.85}, "principal_values_in_HSE06_MHz": [-44.7, -43.0, -41.1], "quadrupole_coupling_eQVzz/h_MHz": {"HSE06": 25.0, "DD-PBE0": 23.3, "r²SCAN": 19.3, "PBEsol": 15.0, "PBEsol on the mesh": 16.2}, "η_in_HSE06": 0.51}, {"nucleus": "⁶⁹Ga", "count": 2, "place_Å": "3.27 5.50 0.15", "from_the_nearest_atom_with_the_most_spin_Å": 4.68, "neighbours": "4 N at 1.94 to 1.95 Å", "spin_on_each_atom": {"HSE06": 0.003, "DD-PBE0": 0.003, "r²SCAN": 0.002, "PBEsol": 0.002, "PBEsol on the mesh": 0.003}, "spin_in_its_sphere_in_HSE06": {"p": 0.004, "d": 0.002}, "isotropic_a_MHz": {"HSE06": -5.91, "DD-PBE0": -7.28, "r²SCAN": -9.43, "PBEsol": -7.25, "PBEsol on the mesh": -5.59}, "axial_b_MHz": {"HSE06": 1.58, "DD-PBE0": 1.62, "r²SCAN": 1.26, "PBEsol": 1.05, "PBEsol on the mesh": 1.18}, "principal_values_in_HSE06_MHz": [-7.55, -7.41, -2.75], "axis_of_b_in_HSE06": "0.82 0.48 0.32", "quadrupole_coupling_eQVzz/h_MHz": {"HSE06": 5.01, "DD-PBE0": 4.85, "r²SCAN": 3.49, "PBEsol": 2.43, "PBEsol on the mesh": 2.73}, "η_in_HSE06": 0.95}, {"nucleus": "⁶⁹Ga", "count": 2, "place_Å": "0.07 5.49 0.15", "from_the_nearest_atom_with_the_most_spin_Å": 3.4, "neighbours": "4 N at 1.93 to 1.95 Å", "spin_on_each_atom": {"HSE06": -0.003, "DD-PBE0": -0.002, "r²SCAN": -0.002, "PBEsol": -0.001, "PBEsol on the mesh": -0.001}, "spin_in_its_sphere_in_HSE06": {"s": -0.001, "p": -0.002, "d": 0.001}, "isotropic_a_MHz": {"HSE06": -6.87, "DD-PBE0": -7.83, "r²SCAN": -10.9, "PBEsol": -9.51, "PBEsol on the mesh": -8.76}, "axial_b_MHz": {"HSE06": 0.28, "DD-PBE0": 0.27, "r²SCAN": 0.31, "PBEsol": 0.28, "PBEsol on the mesh": 0.28}, "principal_values_in_HSE06_MHz": [-7.23, -7.05, -6.32], "axis_of_b_in_HSE06": "0.03 0.97 0.23", "quadrupole_coupling_eQVzz/h_MHz": {"HSE06": -4.32, "DD-PBE0": -4.12, "r²SCAN": -3.35, "PBEsol": -2.69, "PBEsol on the mesh": -2.83}, "η_in_HSE06": 0.32}, {"nucleus": "⁶⁹Ga", "count": 2, "place_Å": "-3.14 5.50 0.16", "from_the_nearest_atom_with_the_most_spin_Å": 4.68, "neighbours": "4 N at 1.93 to 1.95 Å", "spin_on_each_atom": {"HSE06": 0.003, "DD-PBE0": 0.003, "r²SCAN": 0.003, "PBEsol": 0.003, "PBEsol on the mesh": 0.003}, "spin_in_its_sphere_in_HSE06": {"p": 0.004, "d": 0.002}, "isotropic_a_MHz": {"HSE06": -4.56, "DD-PBE0": -5.94, "r²SCAN": -9.72, "PBEsol": -7.26, "PBEsol on the mesh": -6.04}, "axial_b_MHz": {"HSE06": 1.52, "DD-PBE0": 1.62, "r²SCAN": 1.5, "PBEsol": 1.32, "PBEsol on the mesh": 1.35}, "principal_values_in_HSE06_MHz": [-6.16, -5.99, -1.52], "axis_of_b_in_HSE06": "0.81 -0.49 -0.31", "quadrupole_coupling_eQVzz/h_MHz": {"HSE06": 5.24, "DD-PBE0": 5.12, "r²SCAN": 4.06, "PBEsol": 2.79, "PBEsol on the mesh": 3.09}, "η_in_HSE06": 1.0}, {"nucleus": "¹⁴N", "count": 2, "place_Å": "-3.15 -3.74 -0.50", "from_the_nearest_atom_with_the_most_spin_Å": 2.91, "neighbours": "4 Ga at 1.93 to 1.96 Å", "spin_on_each_atom": {"HSE06": 0.067, "DD-PBE0": 0.072, "r²SCAN": 0.066, "PBEsol": 0.058, "PBEsol on the mesh": 0.061}, "spin_in_its_sphere_in_HSE06": {"s": 0.002, "p": 0.05}, "isotropic_a_MHz": {"HSE06": 1.91, "DD-PBE0": 1.56, "r²SCAN": 2.05, "PBEsol": 0.78, "PBEsol on the mesh": 0.92}, "core's_part_of_a_in_HSE06_MHz": -1.88, "axial_b_MHz": {"HSE06": 1.89, "DD-PBE0": 2.01, "r²SCAN": 1.76, "PBEsol": 1.3, "PBEsol on the mesh": 1.46}, "principal_values_in_HSE06_MHz": [5.68, 0.02, 0.01], "axis_of_b_in_HSE06": "0.61 0.79 0.05", "quadrupole_coupling_eQVzz/h_MHz": {"HSE06": 0.35, "DD-PBE0": 0.4, "r²SCAN": 0.36, "PBEsol": 0.31, "PBEsol on the mesh": 0.27}, "η_in_HSE06": 0.34}], "agreement_between_methods": {"about": "Each is against HSE06. The overlap is 1 − Σ|s − s′|/Σ(|s| + |s′|) over all atoms, and is 1 where their spins are the same. The counts and the mean are over the shells above that have a principal value of 5 MHz or more in HSE06, and the mean is of the changes' sizes, in the principal value whose axis lies nearest to that of HSE06's largest.", "DD-PBE0": {"overlap_of_the_atoms'_spins": 0.94, "shells_with_the_same_sign_of_a": "8 of 8", "same_strongest_shell": true, "mean_change_in_the_largest_principal_value_percent": 14}, "r²SCAN": {"overlap_of_the_atoms'_spins": 0.8, "shells_with_the_same_sign_of_a": "8 of 8", "same_strongest_shell": true, "mean_change_in_the_largest_principal_value_percent": 35}, "PBEsol": {"overlap_of_the_atoms'_spins": 0.62, "shells_with_the_same_sign_of_a": "7 of 8", "same_strongest_shell": true, "mean_change_in_the_largest_principal_value_percent": 45}}, "host_crystal": {"space_group": "P6_3mc", "primitive_cell_Å": ["3.1839 0.0000 0.0000", "-1.5920 2.7574 0.0000", "0.0000 0.0000 5.1846"], "supercell_matrix": [[3, -1, 1], [-2, -3, 2], [1, -2, -2]], "nearest_image_Å": 12.6}, "run_times": ["a rough start in PBEsol or PBEsol+U, an HSE06 relaxation, and the couplings in HSE06 and then in the three other methods, and in PBEsol on a mesh, in VASP (156 atoms): 7,614 s on 32 vCPUs (AMD EPYC)."]}